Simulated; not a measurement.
{"formula": "CuInSiS4", "space_group": "I-4", "property": "point defect", "of": {"defect": "Tm on In's site"}, "method": {"name": "HSE06 supercell at one k-point, with the atoms held where r²SCAN left them after a search in PBEsol, and corrected for its size, with the 4f electrons of Tm held in the core, as many as Tm³⁺ has", "program": "VASP 6.6.1, with our DFT code for the band gap and the permittivities, and pydefect 0.10.1 for the correction", "known_error": "This sort of defect wasn't checked systematically, but donors' levels deeper than 0.1 eV were 0.3 eV from measured ones on average, and anion vacancies' 0.5 eV; any level at which the 4f shell of Tm gains or loses an electron is missing, and so is any charge that needs one; it binds localised holes less deeply than our study in r²SCAN, by up to 2 eV in the widest gaps."}, "notes": ["Charges from +2 to −2 were calculated, in a supercell of 56 atoms whose images lie 11.2 Å apart. There, at one mean-value k-point, away from Γ, VASP relaxed 15 defect structures with PBEsol, and then, with r²SCAN, the best at each charge that the defect held. A relaxation stops, often at its first step in the second functional, once it is predicted to gain under 4 meV more in the first or 8 meV in the second, and that gain is counted. One that runs out of steps may have up to 50 meV left. The size correction (after Kumagai and Oba) uses a static permittivity of 8.7 to 9.6 by axis.", "An electron that might trap itself beside it wasn't sought. Only the nearest neighbours are listed, so longer bonds may be left out.", "The remaining notes are on the crystal's structure and ground state.", "r²SCAN puts Cu's and Ag's filled d levels too high, so such a compound's gap is typically 0.6 to 1.1 eV too narrow, and can close."], "caution": "Some of these results are doubtful; see the notes after them.", "values": {"host_band_gap_eV": 2.72, "stable_charges": [0, -2], "transition_levels": [{"charges": "0/-2", "above_valence_band_eV": 2.69, "below_conduction_band_eV": 0.03}]}, "structure": {"cell": {"a": 5.597, "c": 9.74}, "sites": [["Cu", "2a", 0, 0, 0], ["In", "2b", 0, 0, 0.5], ["Si", "2c", 0, 0.5, 0.25], ["S", "8g", 0.2167, 0.2547, 0.1375]], "relaxed_in": "r²SCAN", "starting_structure": "a calculated one, made by putting other elements into a structure from the Materials Project or the Crystallography Open Database and relaxing it with the learned potential PET-OMat"}, "ground_state": {"method": "r²SCAN", "program": "our DFT code", "energy_above_hull_meV_per_atom": 0, "magnetic_order": "none"}, "notes_on_the_results": {"notes": ["VASP then ran HSE06 on four of the defect's structures and on the perfect cell, with the atoms held. Those are the states that were stable in r²SCAN or might become so, and the hybrid hasn't tested any other charge. The valence-band top is the perfect cell's highest level, moved by r²SCAN's step from its k-point to the true top, and the gap of 2.7 eV is HSE06's by our DFT code.", "As the Fermi level rises through the gap, the defect's charge goes from 0 to −2. (0/−2) lies 2.69 eV above the valence-band top and 0.03 eV below the conduction-band bottom. It takes more than one electron at once (negative U), and there the charge −1 lies 0.17 eV higher. No positive state was found to be stable in the gap (though the crossing (+1/0) lies only 0.04 eV inside the valence band).", "Counting from the valence-band top, the study from r²SCAN's energies, in the same gap, has (+1/0) at 0.03 eV; (0/−2) at 2.63 eV. That study's energy at a charge of +1 isn't plain r²SCAN's, whose self-interaction tends to spread a carrier. The trapped hole's energy is taken from its orbital, as calculated in the same structure without that carrier.", "At a charge of 0, it has 4 S at 2.58 Å, where In had 4 S at 2.49 Å. At a charge of −2, it has 5 S at 2.59 to 2.70 Å, where In had 4 S at 2.49 Å, and lies 0.4 Å off the site, and one S atom has moved 0.9 Å towards the defect's site.", "The 4f electrons of Tm are held in the core, so any band edge, level or trapping that they would bring is left out. That near the conduction-band bottom, and at so high a charge, (0/−2) may not lie in the gap at all, given the error of the correction for the cell's size.", "HSE06 often makes so wide a gap too narrow, by a few tenths of an eV or, in the widest, by over 2 eV, so levels may lie further from one edge or both than is given, and one just inside the true gap may be missed."]}, "run_times": {"this_property": ["Our DFT code, r²SCAN single point (7 atoms, 4×4×4 k-mesh): 5 s on 4 vCPUs (Intel Xeon 6975P-C).", "Our DFT code, HSE06 single point with band energies (7 atoms, 4×4×4 k-mesh, bands at 1 k-point): 21 s on 16 vCPUs (AMD EPYC).", "Our DFT code, r²SCAN single point with band energies (7 atoms, 128 k-points, bands at 4 k-points): 6 s on 4 vCPUs (Intel Xeon 6975P-C).", "Our DFT code, r²SCAN DFPT Γ-point phonons, permittivity and Born charges with their ground state (7 atoms, 5×5×5 k-mesh, further k-points of its own for the field's response): 25 s on 16 vCPUs (AMD EPYC).", "pydefect, finite-size charge corrections, 21 runs: 2 s each on 4 vCPUs (Intel Xeon), summing to 42 s.", "Its runs, timed or not, include those on the perfect crystal, and the semilocal search for the defect's structures."]}}